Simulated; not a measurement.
{"formula": "Li3CrO4", "space_group": "Pc", "property": "relaxed structure and formation energy", "method": {"name": "r²SCAN+U (U = 1 eV on Cr)", "program": "dft", "known_error": "On oxides and halides with a U in our tests, it missed measured formation enthalpies by 0.03 eV per atom and volumes by 1% on average. Its competing phases and elements may have used any of our builds. Put on one zero, their energies agreed within 0.13 meV per atom in nine of ten, but about one magnetic run in fifty ended in another state."}, "notes": ["A learned potential took the relaxation's first steps, and DFT finished it. No distortion of lower symmetry was looked for, except any that an order of spins or orbitals brings, so the crystal may be unstable against one.", "The hull is built from a list of measured and predicted phases of these elements, in the same method. Most of those were relaxed by a learned potential and then loosely by DFT, which in a few left the potential's cell as it was.", "The energies of the metals with a U, and of O₂, F₂ and Cl₂, each have a shift that is fitted to measured formation enthalpies.", "A label such as Li1 counts that element's sites, in the structure's order.", "The formation energy is relative to bcc Li, Cr's fitted energy and O₂'s fitted energy.", "r²SCAN+U can choose the wrong magnetic order, or give one to a crystal that really has none.", "With a U, an order of the d orbitals can distort a crystal far more than it really does."], "caution": "Some of these results are doubtful; see the notes after them.", "values": {"formation_energy_eV_per_atom": -2.174, "energy_above_hull_meV_per_atom": 0, "band_gap_eV": 0.57, "gap_is_direct": false, "least_direct_gap_eV": 0.69, "density_g_per_cm3": 2.73, "volume_Å3_per_atom": 10.38, "magnetic_order": "ferromagnetic", "kind_of_order_is_decided_in_this_method": true, "net_moment_μB_per_formula_unit": 1.0, "dimensions_of_bonding": 3, "is_polar": true, "nearest_neighbours_Å": {"Cr–O": 1.7, "Li–O": 1.93}, "neighbours": {"Li1, Li2 and Li3": "4 O at 1.93 to 1.99 Å [LiO₄ tetrahedron, angles 105 to 121°]", "Cr": "4 O at 1.70 Å [CrO₄ tetrahedron]", "O1, O2, O3 and O4": "1 Cr at 1.70 Å and 3 Li at 1.93 to 1.99 Å"}, "shortest_distances_of_other_pairs_Å": {"Li–Cr": 3.01, "Li–Li": 3.03}, "lowest_mixture_of_other_formulas": [{"formula": "Li2CrO4", "space_group": "R-3", "share_of_atoms": 0.438, "formation_energy_eV_per_atom": -2.08, "structure_is_from": "the Materials Project"}, {"formula": "Li2CrO3", "space_group": "C2/c", "share_of_atoms": 0.375, "formation_energy_eV_per_atom": -2.249, "structure_is_from": "the Materials Project"}, {"formula": "Li2O", "space_group": "Fm-3m", "share_of_atoms": 0.188, "formation_energy_eV_per_atom": -2.031, "structure_is_from": "the Materials Project"}], "energy_above_that_mixture_meV_per_atom": -39}, "structure": {"cell": {"a": 4.921, "b": 5.381, "c": 7.972, "beta": 128.1}, "sites": [["Li", "2a", 0, 0.1614, 0], ["Li", "2a", 0.2536, 0.3348, 0.7513], ["Li", "2a", 0.7453, 0.3312, 0.2461], ["Cr", "2a", 0.508, 0.1704, 0.4992], ["O", "2a", 0.1706, 0.3139, 0.2735], ["O", "2a", 0.395, 0.1298, 0.9951], ["O", "2a", 0.6288, 0.3188, 0.7242], ["O", "2a", 0.8549, 0.1785, 0.5006]], "relaxed_in": "r²SCAN+U (U = 1 eV on Cr)", "before_relaxation": {"source": "a calculated one from the Materials Project", "space_group": "Pmn2_1", "cell": {"a": 6.288, "b": 5.359, "c": 4.904}, "sites": [["Li", "2a", 0, 0.1576, 0], ["Li", "4b", 0.2465, 0.3346, 0.4976], ["Cr", "2a", 0, 0.83, 0.4895], ["O", "2a", 0, 0.1322, 0.5997], ["O", "2a", 0, 0.8171, 0.1421], ["O", "4b", 0.2271, 0.6866, 0.5971]]}}, "notes_on_the_results": {"notes": ["The crystal's structure is within 0.1 Å of space group Pmn2_1.", "The crystal's relaxation began in space group Pmn2_1 with 16 atoms in the primitive cell, and didn't keep that symmetry.", "Through its 4 O, each Li shares corners with 8 Li (Li–O–Li 100 to 110°) and 4 Cr. Through its 4 O, Cr shares corners with 12 Li.", "Another structure of this formula, one built by analogy in space group I-42m, lies 16 meV per atom above the crystal.", "Occupations of the d shells' natural orbitals, out of 1 for each spin, with U = 1 eV on Cr: Cr, majority 0.97, 0.43, 0.42, 0.41, 0.38 and minority 0.38 × 2, 0.36, 0.32, 0.26.", "The electrons with a U may settle in several states, and this is the lowest that a search found in this cell. The orbitals with a U have less symmetry than the starting structure, and the atoms were free to follow.", "The band gap is indirect, from the zone-boundary point k = (0, 0.5, 0) to the zone-boundary point k = (0.5, 0.5, 0). Both edges of the gap belong to the majority spin. The least direct gap within one spin lies at the zone-boundary point k = (0.5, 0, 0). Here k is in the reciprocal axes of the conventional cell.", "In our tests on oxides of tetravalent or pentavalent Cr, so narrow a gap in r²SCAN with a U was typically a quarter of HSE06's. So it may be several times too narrow, though the only one that we could set against measurement was too wide."]}, "run_times": {"relaxation_and_ground_state": ["r²SCAN+U single point, 22 runs: from 7 s (16 atoms, 36 k-points, spin-polarised, light settings) to 1.9 min (16 atoms, 256 k-points, spin-polarised) on 4 vCPUs, summing to 11 min.", "r²SCAN+U single point, 2 runs (spin-polarised, light settings): 7 s (32 atoms, 40 k-points) and 12 s (16 atoms, 72 k-points) on 16 vCPUs.", "r²SCAN+U search for the lowest filling of the orbitals, 3 runs (16 atoms, 3×3×3 k-mesh, spin-polarised, light settings): 13 s to 1.7 min each on 4 vCPUs, summing to 3.5 min.", "r²SCAN+U relaxation, 4 runs (16 atoms, spin-polarised): from 24 s (120 k-points, 2 steps) to 97 s (120 k-points, 5 steps) on 4 vCPUs, summing to 3.6 min.", "r²SCAN+U relaxation (16 atoms, 240 k-points, spin-polarised, 2 steps): 4 s on one H100 GPU.", "r²SCAN+U single point with band energies, 3 runs (16 atoms, 240 k-points, spin-polarised): from 39 s (bands at 52 k-points) to 2.5 min (bands at 218 k-points) on 4 vCPUs, summing to 4.5 min.", "Together these used 97 vCPU-minutes and 4 s of an H100."]}}